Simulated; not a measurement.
{"formula": "Mg2Cu2Ga", "space_group": "Immm", "property": "electric field gradients and quadrupole couplings", "method": {"name": "r²SCAN", "program": "dft", "known_error": "In our tests on 74 crystals, 83 quadrupole couplings of various elements lay typically 10% from the measured ones, and within 25% four times in five, though small ones can be far off."}, "notes": ["The gradients are for atoms at rest. Vzz is the tensor's principal value of largest size. A coupling is the size of eQVzz/h, for the isotope's tabulated quadrupole moment Q (Stone, IAEA, INDC(NDS)-0833, 2021)."], "caution": "Some of these results are doubtful; see the notes after them.", "values": {"sites": {"Mg": {"Vzz_1e21_V_per_m2": -0.57, "asymmetry": 0.83, "isotope": "25Mg", "quadrupole_coupling_size_MHz": 2.74, "highest_NQR_line_MHz": 0.745}, "Cu": {"Vzz_1e21_V_per_m2": 5.01, "asymmetry": 0.88, "Vzz_axis": "along c", "isotope": "63Cu", "quadrupole_coupling_size_MHz": 26.6, "highest_NQR_line_MHz": 14.9}, "Ga": {"Vzz_1e21_V_per_m2": 11.9, "asymmetry": 0.49, "isotope": "69Ga", "quadrupole_coupling_size_MHz": 49.2, "highest_NQR_line_MHz": 25.6}}}, "structure": {"cell": {"a": 4.09, "b": 5.027, "c": 7.811}, "sites": [["Mg", "4i", 0, 0, 0.3075], ["Cu", "4g", 0, 0.2597, 0], ["Ga", "2b", 0, 0.5, 0.5]], "relaxed_in": "r²SCAN", "starting_structure": "a calculated one from the Alexandria database"}, "ground_state": {"method": "r²SCAN", "program": "dft", "energy_above_hull_meV_per_atom": 44, "magnetic_order": "none"}, "notes_on_the_results": {"notes": ["By Löwdin's projections, Cu's d orbitals hold 9.79 electrons, and dxy + dx²−y² − (dxz + dyz)/2 − dz² is −0.04, with z along the axis of Vzz. These counts move charge from anions to cations, so they compare only between sites with like neighbours, and to about 0.03 electron. A positive imbalance makes Vzz more positive, but uneven p orbitals, which aren't counted, often outweigh it.", "At Mg and Ga, a coarser mesh of k-points may change the gradient by up to a quarter, or by 0.04 × 10²¹ V/m² where it is small.", "Where the asymmetry is near 1, Vzz's sign and axis say little."]}, "run_times": {"this_property": ["r²SCAN single point with electric field gradients (5 atoms, 5,120 k-points): 14 s on 16 vCPUs (AMD EPYC).", "r²SCAN single point with electric field gradients (5 atoms, 2,400 k-points): 27 s on 4 vCPUs (AMD EPYC).", "r²SCAN single point (5 atoms, 1,152 k-points): 19 s on 4 vCPUs (AMD EPYC).", "Together these used 6.8 vCPU-minutes."]}}